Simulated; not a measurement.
{"formula": "Ba8Bi4O17", "space_group": "Cm", "property": "Pockels effect", "method": {"name": "r²SCAN perturbation theory for χ⁽²⁾, the Raman tensors, the Born charges and the vibrations at Γ, in a clamped cell at 0 K and at low optical frequency", "program": "The DFT code, with our own scripts for combining those by Veithen, Gonze and Ghosez's formula", "known_error": "In our tests of χ⁽²⁾, from which the electrons' part follows, on CdTe, ZnGeP₂, GaAs and ZnO, whose gaps in r²SCAN are under 1.5 eV, the largest entries were 1.2, 1.2, 1.35 and 3.2 times those measured with infrared light (ZnO's by Zu et al., arXiv:2304.14532), and a smaller entry was far rougher."}, "notes": ["The electrons' response keeps r²SCAN's own gap, which is about 1.3 eV on its k-mesh, though a mesh can miss the band edges. The electrons' part of r doesn't rest on the vibrations, and is given for its own best directions.", "Here x lies along a, and z is normal to a and b.", "Where a cation has a lone pair, as Pb, Bi and Sn can, r²SCAN can greatly overstate the polar distortion, as it did in PbTiO₃ and Sn₂P₂S₆.", "The tests that give the known error had no compound of Bi.", "The values leave out spin–orbit coupling.", "The remaining notes are on the crystal's structure and ground state.", "The gap in r²SCAN is typically 20 to 30% too narrow, by our tests."], "values": {"largest_r_pm_per_V": null, "largest_n3r_pm_per_V": null, "largest_n3r_over_the_permittivity_along_the_field_pm_per_V": null, "largest_electrons_part_pm_per_V": 8.76, "refractive_indices_for_light_polarised": {"at θ = 87° from z and φ = 180° from x": 2.195, "along b": 2.209, "at θ = 3° from z and φ = 0° from x": 2.298}}, "structure": {"cell": {"a": 19.806, "b": 8.801, "c": 6.284, "beta": 107.25}, "sites": [["Ba", "2a", 0, 0, 0], ["Ba", "2a", 0.3643, 0, 0.3025], ["Ba", "4b", 0.0205, 0.2381, 0.5123], ["Ba", "4b", 0.1906, 0.2364, 0.1719], ["Ba", "4b", 0.3287, 0.2563, 0.7841], ["Bi", "2a", 0.1789, 0, 0.654], ["Bi", "2a", 0.514, 0, 0.0137], ["Bi", "2a", 0.6747, 0, 0.6546], ["Bi", "2a", 0.8414, 0, 0.3322], ["O", "2a", 0.0905, 0, 0.7785], ["O", "2a", 0.1115, 0, 0.3263], ["O", "2a", 0.25, 0, 0.9777], ["O", "2a", 0.2663, 0, 0.5262], ["O", "2a", 0.459, 0, 0.6763], ["O", "2a", 0.5704, 0, 0.3655], ["O", "2a", 0.6081, 0, 0.94], ["O", "2a", 0.7398, 0, 0.4317], ["O", "2a", 0.7791, 0, 0.9841], ["O", "2a", 0.8899, 0, 0.6787], ["O", "2a", 0.9431, 0, 0.3055], ["O", "4b", 0.1758, 0.2428, 0.6555], ["O", "4b", 0.331, 0.2674, 0.3357], ["O", "4b", 0.4657, 0.1975, 0.0676]], "relaxed_in": "r²SCAN", "starting_structure": "a calculated one from the Alexandria database"}, "ground_state": {"method": "r²SCAN", "program": "dft", "energy_above_hull_meV_per_atom": 10, "magnetic_order": "none"}, "notes_on_the_results": {"notes": ["No r is given. A vibration at Γ is imaginary, at 63i cm⁻¹, so in r²SCAN the crystal would distort, unless zero-point motion or heat holds it. The ions' response is given only at a minimum. That vibration's kinetic energy is 87% O and 12% Ba. Moving the atoms along the vibration at 63i cm⁻¹ would lower the space group to P1."]}, "run_times": {"this_property": ["r²SCAN DFPT Raman tensors and χ⁽²⁾ with their ground state (29 atoms, 36 k-points, 96-point k-mesh for the density and further k-points of its own for the field's response): 15 min on 16 vCPUs (Intel Xeon).", "r²SCAN DFPT Γ-point phonons, permittivity and Born charges with their ground state (29 atoms, 48 k-points, further k-points of its own for the field's response): 10 min on 16 vCPUs (Intel Xeon).", "Together these used 6.8 vCPU-hours."]}}